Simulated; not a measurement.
{"formula": "Y2O2(CO3)", "space_group": "C2/c", "property": "refractive index and optical absorption", "method": {"name": "r²SCAN by independent particles, moved to HSE06's gap, without excitons, local fields, phonons or spin–orbit coupling", "program": "dft", "known_error": "In our tests on 54 crystals with direct gaps over 1.2 eV, it missed the refractive index measured below the gap by 3% on average, while Abbe numbers were about a quarter too high, and absorption near the edge was often only half the measured."}, "notes": ["The onsets share the error of HSE06's gap. In our tests on 19 crystals other than halides to which it gave over 6 eV, HSE06 missed the measured gap, mostly an edge of absorption, by 0.65 eV on average, and was usually too narrow.", "Coordinates of k are in the reciprocal axes of the conventional cell.", "The remaining notes are on the crystal's structure and ground state.", "The gap in r²SCAN is typically 20 to 30% too narrow, by our tests."], "values": {"refractive_index_at_long_wavelengths": 1.83, "electronic_permittivity": 3.35, "refractive_index_at_589_nm": 1.85, "refractive_index_at_589_nm_by_polarisation": {"at 3° from a": 1.84, "along b": 1.84, "nearly perpendicular to the ab plane": 1.88}, "birefringence_at_long_wavelengths": 0.038, "birefringence_at_589_nm": 0.039, "abbe_number": 54, "onset_of_direct_absorption_at_1_per_μm_eV": 6.57, "onset_above_band_gap_eV": 0.4, "onset_of_direct_absorption_at_10_per_μm_eV": 7.24, "direct_absorption_at_589_nm_per_μm": 0, "efficiency_of_an_ideal_solar_cell_0.5_μm_thick_by_direct_absorption_percent": 0.0}, "structure": {"cell": {"a": 11.554, "b": 6.675, "c": 15.57, "beta": 104.47}, "sites": [["Y", "8f", 0.0525, 0.0901, 0.4078], ["Y", "8f", 0.113, 0.4192, 0.5969], ["Y", "8f", 0.2147, 0.4215, 0.9087], ["C", "4e", 0, 0.7943, 0.25], ["C", "8f", 0.1882, 0.2279, 0.2498], ["O", "4e", 0, 0.9847, 0.25], ["O", "8f", 0.0241, 0.2988, 0.8245], ["O", "8f", 0.0685, 0.4138, 0.4509], ["O", "8f", 0.104, 0.078, 0.5617], ["O", "8f", 0.1131, 0.2797, 0.178], ["O", "8f", 0.1726, 0.2687, 0.3268], ["O", "8f", 0.218, 0.3674, 0.7544], ["O", "8f", 0.2281, 0.0864, 0.9377]], "relaxed_in": "r²SCAN", "starting_structure": "a guess, made by putting other elements into another crystal's structure, and relaxing or resizing it with learned potentials"}, "ground_state": {"method": "r²SCAN", "program": "dft", "energy_above_hull_meV_per_atom": 0, "magnetic_order": "none"}, "notes_on_the_results": {"notes": ["Every transition is moved up by 1.14 eV, which makes the least direct gap 6.16 eV, as in HSE06. That is also its band gap.", "The transition across r²SCAN's least direct gap, at a point near k = (0, 0, 0.33), is forbidden or nearly so: its Kane energy 2|p|²/m is under 0.01 eV. The first transition at that point whose mean Kane energy is 1 eV or more lies 1.45 eV higher.", "Direct absorption that is under 1 per μm, but can still matter in a thick piece, begins at the least direct gap of 6.16 eV.", "Some polarisation reaches 1 per μm at 6.46 eV, and at 6.83 eV all of them do, a spread of 0.37 eV. The first polarisation lies nearly perpendicular to the ab plane and the last along b, 90° apart.", "Up to 13 eV, the mean ε₂, smoothed by 0.1 eV, has peaks of 5.2 at 9.6 eV and 5.2 at 10.9 eV."]}, "run_times": {"this_property": ["HSE06 single point with band energies (48 atoms, 9 k-points, bands at 6 k-points): 36 s on 16 vCPUs (AMD EPYC).", "r²SCAN single point with independent-particle optics (48 atoms, 36 k-points, 359 bands, k·p interpolation between the k-points): 47 s on 16 vCPUs (AMD EPYC).", "r²SCAN single point with independent-particle optics (48 atoms, 36 k-points, 1 k-point for the optics, 145 empty bands): 19 s on 16 vCPUs (AMD EPYC).", "Together these used 27 vCPU-minutes."]}}